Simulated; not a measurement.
{"formula": "Na2CuSnSe4", "space_group": "I-4", "property": "refractive index and optical absorption", "method": {"name": "r²SCAN+rVV10 by independent particles, moved to HSE06's gap, without excitons, local fields, phonons or spin–orbit coupling", "program": "dft", "known_error": "We have no test on magnets, and in our tests on 54 other crystals with direct gaps over 1.2 eV, it missed the refractive index measured below the gap by 3% on average."}, "notes": ["The onsets share the error of HSE06's gap. In our tests on 44 magnetic insulators of 3d metals, HSE06 missed the measured gap, mostly an edge of absorption, by 0.7 eV on average, and was usually too wide.", "Coordinates of k are in the reciprocal axes of the conventional cell.", "The remaining notes are on the crystal's structure and ground state.", "r²SCAN+rVV10 can choose the wrong magnetic order, or give one to a crystal that really has none."], "caution": "Some of these results are doubtful; see the notes after them.", "structure": {"cell": {"a": 7.009, "c": 8.282}, "sites": [["Na", "2a", 0, 0, 0], ["Na", "2c", 0, 0.5, 0.25], ["Cu", "2b", 0, 0, 0.5], ["Sn", "2d", 0, 0.5, 0.75], ["Se", "8g", 0.1947, 0.2548, 0.5948]], "relaxed_in": "r²SCAN+rVV10", "starting_structure": "a calculated one from the Open Quantum Materials Database"}, "values": {"refractive_index_at_long_wavelengths": 2.63, "electronic_permittivity": 6.92, "refractive_index_at_589_nm": 2.54, "refractive_index_at_589_nm_by_polarisation": {"across c": 2.63, "along c": 2.33}, "birefringence_at_long_wavelengths": 0.265, "birefringence_at_589_nm": 0.302, "abbe_number": null, "onset_of_direct_absorption_at_1_per_μm_eV": 1.52, "onset_above_band_gap_eV": 0.56, "onset_of_direct_absorption_at_10_per_μm_eV": 1.61, "direct_absorption_at_589_nm_per_μm": 2.5, "efficiency_of_an_ideal_solar_cell_0.5_μm_thick_by_direct_absorption_percent": 17.0}, "ground_state": {"method": "r²SCAN+rVV10", "program": "dft", "energy_above_hull_meV_per_atom": 57, "magnetic_order": "ferromagnetic"}, "notes_on_the_results": {"notes": ["Every transition is moved up by 0.78 eV, which makes the least direct gap 1.52 eV, as in HSE06. The band gap in HSE06 is 0.96 eV, and without a phonon or the flip of a spin nothing is absorbed between the two.", "The transition across r²SCAN+rVV10's least direct gap, at a point near k = (0.17, 0.67, 0), is weak: its Kane energy 2|p|²/m is 0.17 eV, as a mean over polarisations (0.06 across c and 0.39 along c). The first transition at that point whose mean Kane energy is 1 eV or more lies 2.84 eV higher. But absorption is strong just above that gap, so the transition across the least direct gap doesn't describe the edge.", "Up to 9 eV, the mean ε₂, smoothed by 0.1 eV, has 8 peaks, of which the lowest in energy and the most prominent are 5.2 at 1.7 eV, 4.7 at 3.2 eV, 6.0 at 3.8 eV and 7.8 at 6.6 eV.", "Light of 589 nm lies above the direct gap, so the index there is the real part of a complex one, which we haven't tested and which can change fast with the wavelength. The mean index rises by 0.3086 from 656 to 486 nm, for an Abbe number of 5.1, which doesn't count, since the crystal absorbs at or near those wavelengths.", "Sunlight (AM1.5G) offers 50.5 mA/cm² above the band gap of 0.96 eV, of which a film 500 nm thick on a mirror, with no reflection at its front, absorbs 28.3 by direct transitions. With only the radiative loss of a perfect absorber with that gap, a film's efficiency would be 17.0%. That is as uncertain as the absorption near the edge.", "The shift exceeds the gap that it corrects, so the strength of the absorption near the edge is uncertain. Where that absorption is strong, the index is uncertain too, even at long wavelengths. In a magnet one shift for all transitions is crude, and those within an ion's own shell, which colour many such crystals, are missing.", "The remaining notes are on the crystal's structure and ground state.", "Calculated moments can open a gap as narrow as this crystal's in one that is really a metal, as r²SCAN's do in TaSe₂, though a real gap may also be wider."]}, "run_times": {"this_property": ["HSE06 single point with band energies (8 atoms, 45 k-points, bands at 5 k-points, spin-polarised): 23 s on 16 vCPUs (AMD EPYC).", "PBEsol+U single point (8 atoms, 16 k-points, spin-polarised): 17 s on 4 vCPUs (Intel Xeon).", "HSE06 single point (8 atoms, 45 k-points, spin-polarised): 14 s on 16 vCPUs (AMD EPYC).", "r²SCAN+rVV10 single point with independent-particle optics (8 atoms, 256 k-points, 96 bands, k·p interpolation between the k-points, spin-polarised): 59 s on 16 vCPUs (Intel Xeon).", "r²SCAN+rVV10 single point with independent-particle optics (8 atoms, 256 k-points, 1 k-point for the optics, 13 empty bands, spin-polarised): 52 s on 16 vCPUs (Intel Xeon).", "Together these used 41 vCPU-minutes."]}}